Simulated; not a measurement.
{"formula": "RbK2BN2", "space_group": "I4/mmm", "property": "relaxed structure and formation energy", "method": {"name": "r²SCAN", "program": "dft", "known_error": "On compounds other than oxides and halides in our tests, it missed measured formation enthalpies by 0.06 eV per atom and volumes by 1.6% on average. Its competing phases and elements may have used any of our builds. Put on one zero, their energies agreed within 0.13 meV per atom in nine of ten, but about one magnetic run in fifty ended in another state."}, "notes": ["A learned potential took the relaxation's first steps, and DFT finished it. No distortion of lower symmetry was looked for, except any that an order of spins or orbitals brings, so the crystal may be unstable against one.", "The hull is built from a list of measured and predicted phases of these elements, in the same method. Most of those were relaxed by a learned potential and then loosely by DFT, which in a few left the potential's cell as it was.", "The formation energy is relative to bcc Rb, bcc K, α-rhombohedral B and N₂ molecules.", "Our list of phases has no other structure of this formula, so none was compared.", "The gap in r²SCAN is typically 20 to 30% too narrow, by our tests."], "structure": {"cell": {"a": 4.592, "c": 11.552}, "sites": [["Rb", "2a", 0, 0, 0], ["K", "4d", 0, 0.5, 0.25], ["B", "2b", 0, 0, 0.5], ["N", "4e", 0, 0, 0.3831]], "relaxed_in": "r²SCAN", "before_relaxation": {"source": "a calculated one from the Alexandria database", "space_group": "I4/mmm", "cell": {"a": 4.663, "c": 11.637}, "sites": [["Rb", "2a", 0, 0, 0], ["K", "4d", 0, 0.5, 0.25], ["B", "2b", 0, 0, 0.5], ["N", "4e", 0, 0, 0.3831]]}}, "values": {"formation_energy_eV_per_atom": -0.532, "energy_above_hull_meV_per_atom": 15, "cohesive_energy_eV_per_atom": 3.57, "band_gap_eV": 1.91, "gap_is_direct": false, "least_direct_gap_eV": 1.94, "density_g_per_cm3": 2.76, "volume_Å3_per_atom": 20.3, "magnetic_order": "none", "dimensions_of_bonding": 3, "is_polar": false, "nearest_neighbours_Å": {"B–N": 1.35, "K–N": 2.76, "Rb–B": 3.25}, "neighbours": {"Rb": "4 B at 3.25 Å, 8 N at 3.52 Å and 8 K at 3.69 Å", "K": "4 N at 2.76 Å, 4 K at 3.25 Å, 4 Rb at 3.69 Å and 4 B at 3.69 Å", "B": "2 N at 1.35 Å (180° apart) and 4 Rb at 3.25 Å", "N": "1 B at 1.35 Å, 4 K at 2.76 Å and 4 Rb at 3.52 Å"}, "lowest_mixture_of_other_formulas": [{"formula": "K3BN2", "space_group": "P2_1/c", "share_of_atoms": 0.667, "formation_energy_eV_per_atom": -0.566, "structure_is_from": "the Materials Project"}, {"formula": "Rb", "share_of_atoms": 0.139}, {"formula": "BN", "space_group": "P6_3/mmc", "share_of_atoms": 0.111, "formation_energy_eV_per_atom": -1.379, "structure_is_from": "the Materials Project"}, {"formula": "RbN2", "space_group": "Cmcm", "share_of_atoms": 0.083, "formation_energy_eV_per_atom": -0.19, "structure_is_from": "Alexandria"}], "energy_above_that_mixture_meV_per_atom": 15}, "notes_on_the_results": {"notes": ["No moments survive from a start with parallel spins.", "The band gap is indirect, from a point near k = (0.17, 0.17, 0) to Γ. The least direct gap lies at Γ. Here k is in the reciprocal axes of the conventional cell."]}, "run_times": {"relaxation_and_ground_state": ["The learned potential PET-MAD, first guess at the structure, which DFT may not use (6 atoms): 14 s on 4 vCPUs (AMD EPYC).", "r²SCAN single point, 2 runs (6 atoms): 6 s (75 k-points, spin-polarised) and 6 s (400 k-points) on 4 vCPUs (Intel Xeon).", "r²SCAN relaxation (6 atoms, 75 k-points, 6 steps): 7 s on 4 vCPUs (Intel Xeon).", "r²SCAN single point with band energies, 3 runs (6 atoms, 75 k-points): from 4 s (bands at 12 k-points) to 7 s (bands at 61 k-points) on 4 vCPUs (Intel Xeon), summing to 16 s.", "Together these used 3.3 vCPU-minutes."]}}